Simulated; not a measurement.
{"material": "amorphous SiO₂/largely crystalline HfO₂ with an oxide layer of 75% Ta and 25% Cs", "family": "dipole layers between amorphous silica and largely crystalline hafnia", "design": {"dopant": "Ta", "codopant": "Cs", "share": 25}, "added_cations_1e14_per_cm2": {"Cs": 1.81, "Ta": 5.44}, "method": "Learned potentials made this structure. NEP89 quenched the two films, and PET-MAD relaxed them, and then, with every mass set to 25 u, melted the middle of the stack at 5000 K, held it at 3200 K for 4.5 ps, cooled it to 1400 K in 9 ps and then to 100 K, and relaxed it. r²SCAN at 500 eV (PAW, Γ point, dipole correction) then relaxed it for up to 12 steps, towards 0.12 eV/Å. Atoms tagged 0 stayed where the potentials put them, and those tagged 2 moved as one body. The undoped stacks' and crystalline oxides' values were calculated beforehand in the DFT code, with the same PAW files. A threshold shift is the vacuum step of a blank, which is the same stack with a layer of HfO₂, less this stack's.", "check_against_measurements": "This method missed its check: for six elements, differences between mean shifts were 0.32 V off, where 0.25 was allowed and predicting no change gives 0.44. That supports a large change's direction, and not its size. The other quantities are unchecked. No measured shift was compared for Cs.", "limits": "There is no silicon channel, gate metal or fixed charge, and the layer was put at the interface by hand. The potentials have no explicit long-range electrostatics. PET-MAD's energies favour large dipoles more than r²SCAN's do, so it probably exaggerates differences between layers. The slab's free faces can set its gap. The melt's height is fixed by an assumed volume for each oxide, which the added thickness mostly repeats.", "note": "This is one small glass. Its step scatters from glass to glass by 0.6 to 1.2 V, depending on the layer, so only the mean of many is a prediction. A state's shares are as the DFT code divides it among the atoms, and another division would give other shares.", "zero_of_the_shifts": "The blank only adds HfO₂ to HfO₂, which should shift nothing, yet its vacuum step lies 0.26 ± 0.05 V from that of the stack with no layer, for an unknown cause. So the zero of these shifts is unsure by about that much, and those from the blank were mostly more negative than the measured ones.", "threshold_shift_of_all_cells_V": {"mean": -0.837, "standard_error": 0.093, "cells": 128, "mean_from_the_stack_with_no_layer": -0.572}, "r2SCAN": {"vacuum_step_hafnia_less_silica_eV": -0.886, "slab_gap_eV": 3.676, "highest_filled_state_shares": {"O": 0.96, "Si": 0.0, "Hf": 0.02, "Ta": 0.02, "Cs": 0.0}, "lowest_empty_state_shares": {"O": 0.32, "Si": 0.0, "Hf": 0.05, "Ta": 0.62, "Cs": 0.0}, "threshold_shift_V": -0.344, "largest_force_left_eV_per_angstrom": 0.064, "dopants": {"Cs": {"effective_coordination_number": 10.53, "oxygen_bond_angstrom": 3.433, "share_of_its_oxygens_on_Si": 0.38, "share_of_its_oxygens_on_Hf": 0.42}, "Ta": {"effective_coordination_number": 5.07, "oxygen_bond_angstrom": 1.955, "share_of_its_oxygens_on_Si": 0.0, "share_of_its_oxygens_on_Hf": 0.72}}, "Si_O_Si_bridges": 48, "oxygens_on_one_Si": 0, "O_O_bonds": 0}, "structure_from_the_learned_potentials": {"cell_angstrom": [10.5, 10.5, 30.0], "elements": "O Si O O Si Si O O O O O Si O Si O Si O O Si O O O O Si Si O Si O Si O Si O O O Si Si O O Si O O O Si O Si O Si Si Si O O O Si Si O O O Si O O O O O O O Si O O O O O O O O O Hf Hf O O O O O O O O Hf O O O O O O O Hf O O O O O O Hf Hf O O O O Hf O Hf Hf O O O Hf Hf O O O O Hf O O O Hf O Hf O O O Hf Hf Hf O Hf O Hf O Hf Hf Hf Hf O O Hf O Ta O O O Cs O Ta Ta O O O O O Ta Ta O O O O O O Ta Cs", "tags": "100000110010011000101101101111001010101110010001001100001110001000001010212211122222122112221212211112211111122111121221112122222222221111221111111111111111111111111111", "positions_angstrom": [[8.428, 9.436, 9.629], [5.124, 1.172, 6.227], [5.323, 3.706, 8.565], [8.865, 1.651, 5.93], [7.66, 2.62, 6.449], [10.136, 1.412, 6.9], [7.79, 1.33, 12.374], [3.752, 0.428, 10.377], [8.237, 4.099, 6.196], [4.528, 6.225, 8.571], [0.349, 8.471, 12.267], [8.641, 9.618, 8.057], [7.549, 8.554, 5.205], [3.563, 0.92, 11.913], [3.1, 2.474, 11.933], [0.167, 6.698, 8.591], [8.772, 8.165, 7.355], [3.753, 8.69, 9.032], [2.845, 9.991, 9.412], [9.89, 0.076, 7.778], [9.929, 4.284, 10.186], [5.062, 0.949, 12.562], [0.75, 8.021, 7.795], [9.848, 7.363, 11.597], [1.018, 9.901, 11.836], [2.434, 0.303, 8.091], [7.35, 8.668, 10.567], [8.282, 7.838, 11.608], [2.342, 3.469, 10.906], [3.306, 4.321, 9.955], [5.025, 7.752, 8.616], [9.002, 6.321, 5.386], [6.212, 1.772, 10.287], [10.246, 2.674, 7.929], [9.307, 1.678, 11.881], [6.013, 2.256, 8.762], [10.348, 0.477, 12.226], [3.163, 4.462, 7.168], [10.31, 2.836, 9.523], [1.461, 4.449, 11.854], [6.542, 9.788, 11.386], [3.552, 1.296, 5.847], [1.809, 5.321, 6.865], [2.399, 10.458, 12.57], [9.44, 5.14, 6.415], [1.423, 5.681, 8.418], [2.34, 0.419, 6.481], [10.324, 4.474, 11.775], [8.935, 7.883, 5.746], [7.305, 10.165, 7.332], [1.48, 9.708, 10.276], [9.825, 3.095, 12.513], [4.047, 4.688, 8.56], [1.264, 8.144, 6.246], [5.156, 1.198, 7.865], [0.493, 4.634, 6.145], [6.255, 7.851, 9.696], [6.404, 0.881, 11.628], [9.318, 1.783, 10.258], [9.471, 5.82, 7.892], [0.996, 1.225, 6.075], [10.416, 8.448, 5.342], [9.921, 5.925, 12.335], [2.024, 6.709, 5.999], [6.22, 2.295, 5.737], [6.49, 9.203, 6.284], [7.465, 2.416, 8.053], [5.609, 8.139, 7.14], [10.312, 7.155, 10.065], [2.268, 9.375, 5.958], [1.347, 2.548, 9.998], [5.518, 10.246, 5.549], [4.277, 5.041, 24.745], [2.876, 8.585, 20.833], [6.762, 10.29, 22.977], [8.236, 3.291, 24.364], [9.03, 6.571, 20.785], [5.376, 8.584, 21.143], [1.052, 10.273, 19.812], [1.512, 3.287, 22.978], [4.279, 8.539, 24.741], [6.759, 3.292, 22.982], [9.484, 3.299, 22.777], [4.28, 1.54, 24.742], [9.851, 1.008, 18.672], [5.647, 5.041, 23.272], [4.237, 10.292, 22.785], [5.406, 1.504, 21.15], [2.417, 3.506, 19.474], [1.512, 6.787, 22.981], [1.837, 1.535, 24.792], [9.532, 1.542, 24.73], [2.449, 6.447, 19.651], [0.398, 5.038, 23.264], [2.903, 1.383, 20.576], [7.091, 8.542, 24.793], [1.836, 5.035, 24.794], [0.216, 1.743, 21.102], [4.834, 5.02, 21.004], [8.187, 1.522, 21.095], [4.017, 10.345, 17.189], [0.401, 8.536, 23.261], [4.233, 6.793, 22.786], [5.25, 2.746, 18.895], [4.773, 1.542, 16.447], [10.453, 3.309, 18.79], [6.764, 8.571, 18.68], [2.392, 1.118, 17.863], [9.799, 6.911, 16.874], [0.402, 1.537, 23.26], [7.092, 1.54, 24.792], [6.09, 6.449, 15.352], [3.219, 6.861, 16.096], [9.557, 10.499, 20.58], [4.148, 3.152, 20.517], [1.837, 8.538, 24.792], [0.478, 8.555, 17.633], [6.761, 6.79, 22.982], [1.514, 10.288, 22.975], [1.096, 5.058, 19.071], [4.998, 4.835, 17.251], [7.515, 7.47, 20.088], [9.53, 5.043, 24.738], [9.166, 3.339, 20.708], [9.532, 8.539, 24.733], [8.238, 6.789, 24.365], [4.232, 3.296, 22.787], [9.484, 6.791, 22.776], [7.09, 5.04, 24.795], [2.982, 3.286, 24.371], [8.238, 10.289, 24.362], [5.649, 1.54, 23.27], [9.487, 10.291, 22.776], [2.984, 10.286, 24.368], [10.311, 8.493, 21.044], [6.8, 1.397, 19.585], [5.766, 3.605, 15.131], [4.24, 6.918, 20.577], [2.984, 6.786, 24.371], [5.65, 8.541, 23.27], [4.058, 10.19, 20.736], [8.051, 4.915, 21.096], [0.178, 4.943, 21.028], [1.292, 8.284, 19.505], [2.847, 8.819, 18.087], [1.926, 8.302, 16.322], [5.181, 10.344, 19.001], [8.078, 7.919, 17.384], [7.249, 1.412, 17.424], [7.865, 9.708, 14.892], [0.858, 5.571, 17.188], [7.295, 4.944, 14.922], [9.006, 2.377, 17.487], [5.195, 7.074, 18.761], [10.188, 6.668, 19.109], [7.561, 4.675, 13.224], [7.743, 3.751, 16.618], [9.945, 2.104, 16.012], [4.937, 6.698, 16.81], [5.854, 3.024, 16.907], [0.434, 7.764, 15.335], [7.881, 3.087, 19.173], [5.367, 8.726, 16.84], [8.87, 5.84, 15.51], [2.772, 9.778, 15.625], [7.82, 10.08, 19.55], [1.352, 1.657, 19.271], [2.062, 3.444, 15.183]]}, "structure_after_r2SCAN": {"cell_angstrom": [10.5, 10.5, 30.0], "elements": "O Si O O Si Si O O O O O Si O Si O Si O O Si O O O O Si Si O Si O Si O Si O O O Si Si O O Si O O O Si O Si O Si Si Si O O O Si Si O O O Si O O O O O O O Si O O O O O O O O O Hf Hf O O O O O O O O Hf O O O O O O O Hf O O O O O O Hf Hf O O O O Hf O Hf Hf O O O Hf Hf O O O O Hf O O O Hf O Hf O O O Hf Hf Hf O Hf O Hf O Hf Hf Hf Hf O O Hf O Ta O O O Cs O Ta Ta O O O O O Ta Ta O O O O O O Ta Cs", "tags": "100000110010011000101101101111001010101110010001001100001110001000001010212211122222122112221212211112211111122111121221112122222222221111221111111111111111111111111111", "positions_angstrom": [[8.426, 9.441, 9.627], [5.124, 1.172, 6.227], [5.323, 3.706, 8.565], [8.865, 1.651, 5.93], [7.66, 2.62, 6.449], [10.136, 1.412, 6.9], [7.799, 1.239, 12.361], [3.744, 0.442, 10.367], [8.237, 4.099, 6.196], [4.528, 6.225, 8.571], [0.339, 8.455, 12.257], [8.641, 9.618, 8.057], [7.549, 8.554, 5.205], [3.562, 0.924, 11.907], [3.076, 2.466, 11.924], [0.167, 6.698, 8.591], [8.772, 8.165, 7.355], [3.753, 8.69, 9.032], [2.846, 9.99, 9.415], [9.89, 0.076, 7.778], [9.898, 4.256, 10.158], [5.057, 0.928, 12.552], [0.75, 8.021, 7.795], [9.821, 7.354, 11.598], [1.034, 9.885, 11.845], [2.434, 0.303, 8.091], [7.336, 8.675, 10.548], [8.256, 7.839, 11.597], [2.329, 3.468, 10.901], [3.291, 4.32, 9.946], [5.025, 7.752, 8.616], [9.002, 6.321, 5.386], [6.212, 1.759, 10.276], [10.246, 2.674, 7.929], [9.294, 1.641, 11.882], [6.013, 2.256, 8.762], [10.407, 0.504, 12.224], [3.163, 4.462, 7.168], [10.303, 2.806, 9.525], [1.414, 4.441, 11.827], [6.493, 9.778, 11.349], [3.552, 1.296, 5.847], [1.809, 5.321, 6.865], [2.422, 10.437, 12.568], [9.44, 5.14, 6.415], [1.423, 5.681, 8.418], [2.34, 0.419, 6.481], [10.283, 4.455, 11.742], [8.935, 7.883, 5.746], [7.305, 10.165, 7.332], [1.489, 9.688, 10.282], [9.747, 3.098, 12.499], [4.047, 4.688, 8.56], [1.264, 8.144, 6.246], [5.156, 1.198, 7.865], [0.493, 4.634, 6.145], [6.263, 7.839, 9.677], [6.395, 0.878, 11.619], [9.322, 1.746, 10.257], [9.471, 5.82, 7.892], [0.996, 1.225, 6.075], [10.416, 8.448, 5.342], [9.816, 5.888, 12.294], [2.024, 6.709, 5.999], [6.22, 2.295, 5.737], [6.49, 9.203, 6.284], [7.465, 2.416, 8.053], [5.609, 8.139, 7.14], [10.296, 7.145, 10.065], [2.268, 9.375, 5.958], [1.342, 2.543, 9.988], [5.518, 10.246, 5.549], [3.3, 4.316, 24.354], [1.923, 7.864, 20.429], [5.785, 9.565, 22.586], [7.26, 2.566, 23.973], [8.075, 5.852, 20.395], [4.416, 7.866, 20.742], [0.104, 9.546, 19.432], [0.535, 2.562, 22.587], [3.302, 7.814, 24.35], [5.782, 2.567, 22.59], [8.507, 2.574, 22.386], [3.303, 0.815, 24.351], [8.918, 0.266, 18.276], [4.67, 4.316, 22.881], [3.26, 9.568, 22.394], [4.452, 0.782, 20.754], [1.463, 2.79, 19.109], [0.535, 6.062, 22.59], [0.86, 0.81, 24.401], [8.555, 0.818, 24.339], [1.51, 5.727, 19.224], [-0.579, 4.313, 22.872], [1.954, 0.653, 20.185], [6.114, 7.817, 24.402], [0.86, 4.31, 24.402], [-0.739, 1.023, 20.706], [3.866, 4.295, 20.606], [7.23, 0.805, 20.694], [3.096, 9.657, 16.794], [-0.576, 7.812, 22.87], [3.256, 6.068, 22.395], [4.304, 2.039, 18.5], [3.872, 0.852, 16.067], [9.519, 2.568, 18.387], [5.813, 7.848, 18.32], [1.459, 0.408, 17.482], [8.865, 6.184, 16.495], [-0.575, 0.812, 22.869], [6.115, 0.815, 24.4], [5.112, 5.754, 14.88], [2.283, 6.138, 15.744], [8.602, 9.772, 20.185], [3.195, 2.426, 20.127], [0.86, 7.814, 24.401], [-0.454, 7.819, 17.247], [5.784, 6.065, 22.591], [0.537, 9.563, 22.584], [0.141, 4.335, 18.694], [4.182, 4.156, 16.868], [6.564, 6.771, 19.738], [8.553, 4.318, 24.346], [8.203, 2.618, 20.311], [8.555, 7.814, 24.342], [7.261, 6.064, 23.974], [3.255, 2.571, 22.396], [8.508, 6.067, 22.385], [6.113, 4.315, 24.404], [2.006, 2.562, 23.98], [7.261, 9.564, 23.971], [4.672, 0.815, 22.879], [8.511, 9.566, 22.385], [2.007, 9.562, 23.977], [9.355, 7.768, 20.652], [5.854, 0.674, 19.191], [4.865, 2.901, 14.758], [3.286, 6.192, 20.177], [2.007, 6.062, 23.98], [4.673, 7.816, 22.879], [3.103, 9.465, 20.356], [7.099, 4.192, 20.682], [-0.779, 4.213, 20.63], [0.343, 7.566, 19.118], [1.906, 8.135, 17.682], [1.01, 7.605, 15.93], [4.225, 9.636, 18.607], [7.117, 7.165, 17.034], [6.335, 0.69, 17.03], [7.009, 9.042, 14.605], [-0.163, 4.773, 16.797], [6.345, 4.261, 14.518], [8.103, 1.645, 17.078], [4.243, 6.376, 18.369], [9.243, 5.943, 18.724], [6.668, 4.011, 12.822], [6.874, 3.027, 16.183], [9.023, 1.298, 15.603], [4.028, 6.014, 16.402], [4.986, 2.328, 16.542], [-0.5, 7.06, 14.965], [6.936, 2.361, 18.749], [4.445, 8.028, 16.439], [7.879, 5.199, 15.108], [1.853, 9.082, 15.222], [6.876, 9.365, 19.152], [0.404, 0.932, 18.895], [1.274, 2.608, 15.003]]}, "run_times": ["melt and quench of 2 cells with the learned potential PET-MAD, 64 runs (168 atoms): 2,110 to 6,771 s each on 4 vCPUs (AMD EPYC, Intel Xeon).", "r²SCAN relaxation, 128 runs (168 atoms): 144 to 1,174 s each on 16 vCPUs (AMD EPYC, Intel Xeon).", "HSE06 single point, 4 runs (168 atoms): 467 to 1,101 s each on 16 vCPUs (AMD EPYC)."]}